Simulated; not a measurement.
{"formula": "Rb2MoO3(SeO3)", "space_group": "Pnma", "property": "effective masses", "method": {"name": "r²SCAN without spin–orbit coupling or phonons, as the bare bands' conductivity masses, averaged over each edge's carriers at 300 K", "program": "The DFT code and BoltzTraP2 26.3.1"}, "notes": ["A carrier's mass is the harmonic mean over directions.", "The distance to the next band is the least at one k-point, among the states within 0.1 eV of the edge.", "Values are capped at 50 mₑ. A heavier mass is only rough, and the interpolation's noise can make it far too light.", "Coordinates of k are in the reciprocal axes of the conventional cell.", "The remaining notes are on the crystal's structure and ground state.", "In a wide-gap oxide of Ti, V, Nb, Ta, Mo or W, the gap in r²SCAN is typically 0 to 15% below the measured edge of absorption, by our tests."], "caution": "Some of these results are doubtful; see the notes after them.", "values": {"electron_mass_mₑ": 3.3, "electron_masses_by_direction_mₑ": {"along a": 1.5, "along b": 6.6, "along c": 8.5}, "electron_density_of_states_mass_mₑ": 3.4, "effective_density_of_conduction_states_at_300_K_per_cm3": 1.6e+20, "conduction_bottom_at": "Γ", "distance_to_the_next_conduction_band_eV": 0.0, "hole_mass_mₑ": 22, "hole_masses_by_direction_mₑ": {"along a": 11, "along b": 24, "along c": "over 50"}, "hole_density_of_states_mass_mₑ": 22, "effective_density_of_valence_states_at_300_K_per_cm3": 2.5e+21, "valence_top_at": "near k = (0.33, 0.4, 0)", "distance_to_the_next_valence_band_eV": 0.0}, "structure": {"cell": {"a": 7.811, "b": 6.204, "c": 14.424}, "sites": [["Rb", "4c", 0.1266, 0.25, 0.0328], ["Rb", "4c", 0.1578, 0.25, 0.2993], ["Mo", "4c", 0.1013, 0.25, 0.7691], ["Se", "4c", 0.0826, 0.25, 0.5623], ["O", "4c", 0.2578, 0.25, 0.4981], ["O", "4c", 0.329, 0.25, 0.7778], ["O", "8d", 0.0469, 0.0253, 0.8349], ["O", "8d", 0.1111, 0.0481, 0.6438]], "relaxed_in": "r²SCAN", "starting_structure": "a measured one from the Crystallography Open Database"}, "ground_state": {"method": "r²SCAN", "program": "dft", "energy_above_hull_meV_per_atom": 0, "magnetic_order": "none"}, "notes_on_the_results": {"notes": ["Holes, whose edge lies at a point near k = (0.33, 0.4, 0): 11.4 mₑ along a, 24.2 along b and 120 along c, with a harmonic mean of 21.9. Their density-of-states mass, with all bands and valleys, is 21.6 mₑ. At the edge's own wavevector, the next band lies 0.01 eV lower. Among the states within 0.1 eV of the edge, that vertical distance falls to zero."], "on_the_method": {"known_error": "We have no test on bands as narrow as its electrons' and holes', whose masses depend strongly on the functional, and whose real carriers often hop as small polarons."}}, "run_times": {"this_property": ["r²SCAN single point with band energies, 5 runs (40 atoms, 18 k-points): from 20 s (bands at 24 k-points) to 86 s (bands at 320 k-points) on 16 vCPUs (AMD EPYC), summing to 5.2 min.", "r²SCAN single point with band energies (40 atoms, 18 k-points, bands at 1 k-point): 23 s on 4 vCPUs (AMD EPYC).", "BoltzTraP2, band interpolation and Boltzmann transport (40 atoms, 16 bands, 292 irreducible k-points): 4 s on 4 vCPUs (Intel Xeon).", "Together these used 86 vCPU-minutes."]}}